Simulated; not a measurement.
{"material": "amorphous SiO₂/largely crystalline HfO₂ with an oxide layer of 75% La and 25% Mg", "family": "dipole layers between amorphous silica and largely crystalline hafnia", "design": {"dopant": "La", "codopant": "Mg", "share": 25}, "added_cations_1e14_per_cm2": {"La": 5.44, "Mg": 1.81}, "method": "Learned potentials made this structure. NEP89 quenched the two films, and PET-MAD relaxed them, and then, with every mass set to 25 u, melted the middle of the stack at 5000 K, held it at 3200 K for 4.5 ps, cooled it to 1400 K in 9 ps and then to 100 K, and relaxed it. r²SCAN at 500 eV (PAW, Γ point, dipole correction) then relaxed it for up to 12 steps, towards 0.12 eV/Å. Atoms tagged 0 stayed where the potentials put them, and those tagged 2 moved as one body. The undoped stacks' and crystalline oxides' values were calculated beforehand in the DFT code, with the same PAW files. A threshold shift is the vacuum step of a blank, which is the same stack with a layer of HfO₂, less this stack's.", "check_against_measurements": "This method missed its check: for six elements, differences between mean shifts were 0.32 V off, where 0.25 was allowed and predicting no change gives 0.44. That supports a large change's direction, and not its size. The other quantities are unchecked.", "limits": "There is no silicon channel, gate metal or fixed charge, and the layer was put at the interface by hand. The potentials have no explicit long-range electrostatics. PET-MAD's energies favour large dipoles more than r²SCAN's do, so it probably exaggerates differences between layers. The slab's free faces can set its gap. The melt's height is fixed by an assumed volume for each oxide, which the added thickness mostly repeats.", "note": "This is one small glass. Its step scatters from glass to glass by 0.6 to 1.2 V, depending on the layer, so only the mean of many is a prediction. A state's shares are as the DFT code divides it among the atoms, and another division would give other shares.", "zero_of_the_shifts": "The blank only adds HfO₂ to HfO₂, which should shift nothing, yet its vacuum step lies 0.26 ± 0.05 V from that of the stack with no layer, for an unknown cause. So the zero of these shifts is unsure by about that much, and those from the blank were mostly more negative than the measured ones.", "threshold_shift_of_all_cells_V": {"mean": -0.544, "standard_error": 0.069, "cells": 126, "mean_from_the_stack_with_no_layer": -0.279}, "r2SCAN": {"vacuum_step_hafnia_less_silica_eV": -1.486, "slab_gap_eV": 3.904, "highest_filled_state_shares": {"Si": 0.01, "O": 0.93, "Hf": 0.04, "La": 0.02, "Mg": 0.0}, "lowest_empty_state_shares": {"Si": 0.0, "O": 0.41, "Hf": 0.57, "La": 0.02, "Mg": 0.0}, "threshold_shift_V": -0.431, "largest_force_left_eV_per_angstrom": 0.076, "dopants": {"La": {"effective_coordination_number": 5.74, "oxygen_bond_angstrom": 2.464, "share_of_its_oxygens_on_Si": 0.43, "share_of_its_oxygens_on_Hf": 0.61}, "Mg": {"effective_coordination_number": 4.02, "oxygen_bond_angstrom": 1.991, "share_of_its_oxygens_on_Si": 0.89, "share_of_its_oxygens_on_Hf": 0.11}}, "Si_O_Si_bridges": 42, "oxygens_on_one_Si": 12, "O_O_bonds": 0}, "structure_from_the_learned_potentials": {"cell_angstrom": [10.5, 10.5, 29.0], "elements": "Si Si O O Si O Si O O O O O Si O O O Si O O O O Si O O Si O O O O O Si O O O O O O Si O O Si O O O Si O O O O O O Si O Si O O O Si O Si Si O Si Si Si Si Si O Si O Si O O O O Hf O Hf O O Hf O O Hf Hf Hf O Hf Hf O Hf O O O O O O O O Hf Hf O O O Hf Hf O Hf O O O O O Hf O O Hf Hf O O O Hf O O O O O Hf O O O Hf Hf O O O O Hf Hf Hf O O O O O La La O La O O O La O Mg O O Mg O O La La O", "tags": "1110110010101001010011110011100110001110111001110010000001111010000001102221222211111211211112222121222122122211211222111121112111222122112121211111111111111111111", "positions_angstrom": [[10.377, 7.328, 12.818], [0.74, 4.735, 11.506], [9.634, 7.761, 9.896], [8.092, 8.083, 7.766], [0.215, 2.9, 9.112], [10.123, 5.789, 12.236], [3.524, 4.917, 7.791], [3.116, 3.634, 6.847], [9.296, 10.084, 10.824], [4.098, 6.416, 5.299], [4.256, 3.398, 11.432], [0.769, 2.7, 5.87], [10.458, 9.06, 10.416], [2.774, 8.664, 6.269], [2.64, 6.227, 7.432], [7.687, 1.42, 9.662], [5.498, 5.743, 5.932], [0.497, 4.3, 9.943], [1.29, 6.825, 5.344], [4.812, 10.078, 5.863], [3.495, 7.657, 13.436], [4.544, 4.81, 10.597], [0.85, 7.456, 14.063], [3.014, 1.037, 10.418], [6.309, 0.128, 6.058], [5.06, 5.32, 7.438], [3.383, 8.89, 10.659], [4.697, 5.403, 14.115], [3.462, 4.765, 9.4], [6.863, 2.955, 7.501], [2.055, 2.389, 6.826], [5.214, 2.004, 9.376], [1.16, 9.732, 9.565], [10.346, 6.828, 7.685], [1.585, 2.335, 8.385], [8.13, 5.674, 8.779], [0.193, 3.671, 14.773], [8.818, 1.148, 10.78], [5.074, 1.095, 12.018], [6.619, 6.899, 5.876], [1.252, 2.766, 13.816], [10.155, 1.877, 10.214], [7.463, 6.43, 11.326], [3.594, 10.123, 8.298], [2.75, 7.057, 6.038], [8.283, 3.999, 11.073], [6.014, 4.731, 9.973], [8.846, 7.9, 13.061], [6.418, 1.572, 5.298], [9.166, 7.465, 5.444], [8.26, 1.41, 12.294], [3.431, 10.082, 6.692], [10.021, 4.987, 5.933], [7.791, 7.989, 6.158], [2.642, 0.963, 6.328], [6.151, 4.342, 5.324], [6.517, 0.387, 7.643], [4.757, 6.692, 13.16], [0.672, 8.326, 11.735], [2.806, 10.033, 9.742], [4.395, 1.812, 10.765], [9.66, 3.036, 7.854], [7.548, 5.158, 10.269], [9.029, 7.041, 8.605], [10.364, 6.546, 6.074], [6.956, 3.012, 5.868], [6.589, 1.735, 8.528], [8.534, 3.008, 5.471], [9.867, 3.431, 6.279], [1.237, 1.188, 14.046], [7.593, 6.85, 12.878], [7.341, 9.453, 5.605], [6.061, 7.301, 23.696], [8.453, 9.05, 21.688], [3.253, 0.3, 23.643], [10.332, 1.968, 19.451], [5.732, 2.05, 21.884], [9.87, 0.296, 22.174], [6.06, 0.301, 23.696], [3.203, 9.051, 21.686], [5.601, 10.08, 16.969], [6.145, 5.047, 17.297], [3.776, 9.857, 17.933], [6.499, 2.109, 19.632], [3.096, 3.55, 18.218], [7.204, 9.05, 23.273], [0.138, 6.239, 16.356], [2.861, 10.404, 19.578], [4.619, 7.3, 22.169], [7.209, 6.873, 19.244], [3.694, 7.668, 18.128], [2.513, 7.62, 16.437], [8.298, 1.814, 18.998], [5.732, 5.55, 21.884], [3.203, 2.051, 21.686], [0.811, 0.297, 23.699], [3.203, 5.553, 21.687], [0.559, 9.615, 16.324], [8.501, 3.801, 23.648], [8.721, 5.418, 19.638], [1.956, 5.547, 23.274], [6.06, 3.801, 23.697], [0.481, 9.049, 21.886], [8.802, 5.225, 17.702], [7.206, 5.549, 23.274], [1.956, 2.048, 23.274], [4.099, 3.23, 16.646], [7.205, 2.049, 23.274], [0.811, 3.798, 23.702], [3.251, 3.8, 23.642], [9.692, 7.197, 20.034], [3.698, 5.575, 18.234], [8.452, 2.051, 21.689], [8.231, 8.666, 19.565], [1.488, 4.239, 17.38], [3.252, 7.3, 23.645], [9.868, 7.298, 22.174], [4.62, 3.801, 22.17], [7.748, 5.736, 14.047], [9.998, 3.864, 20.051], [7.062, 4.094, 19.79], [5.509, 5.464, 19.291], [0.48, 5.548, 21.887], [2.009, 1.666, 19.078], [4.653, 7.244, 19.929], [8.206, 3.258, 15.94], [0.48, 2.048, 21.889], [6.158, 3.234, 16.309], [4.623, 3.617, 19.8], [1.927, 8.475, 18.914], [0.812, 7.298, 23.699], [1.957, 9.047, 23.273], [9.868, 3.798, 22.175], [2.061, 5.568, 11.771], [8.502, 7.3, 23.648], [8.502, 0.299, 23.646], [9.955, 0.071, 19.971], [10.092, 4.076, 16.671], [4.62, 0.302, 22.171], [0.604, 7.95, 17.35], [5.731, 9.051, 21.883], [4.676, 0.531, 20.078], [8.452, 5.552, 21.689], [6.052, 2.676, 14.366], [6.016, 1.709, 17.646], [6.302, 0.168, 13.565], [7.473, 6.758, 16.481], [2.66, 3.485, 14.053], [2.188, 5.717, 15.039], [0.591, 3.332, 12.379], [7.049, 9.903, 18.577], [9.101, 8.434, 17.726], [8.499, 3.519, 13.345], [4.566, 10.322, 15.212], [2.674, 7.409, 11.568], [10.326, 2.214, 17.489], [7.228, 10.172, 15.704], [4.478, 3.485, 13.498], [6.154, 7.611, 13.244], [5.456, 8.026, 17.07], [8.978, 0.346, 16.962], [2.301, 9.631, 14.714], [4.561, 6.128, 11.586]]}, "structure_after_r2SCAN": {"cell_angstrom": [10.5, 10.5, 29.0], "elements": "Si Si O O Si O Si O O O O O Si O O O Si O O O O Si O O Si O O O O O Si O O O O O O Si O O Si O O O Si O O O O O O Si O Si O O O Si O Si Si O Si Si Si Si Si O Si O Si O O O O Hf O Hf O O Hf O O Hf Hf Hf O Hf Hf O Hf O O O O O O O O Hf Hf O O O Hf Hf O Hf O O O O O Hf O O Hf Hf O O O Hf O O O O O Hf O O O Hf Hf O O O O Hf Hf Hf O O O O O La La O La O O O La O Mg O O Mg O O La La O", "tags": "1110110010101001010011110011100110001110111001110010000001111010000001102221222211111211211112222121222122122211211222111121112111222122112121211111111111111111111", "positions_angstrom": [[10.489, 7.227, 12.75], [0.882, 4.665, 11.433], [9.676, 7.684, 9.906], [8.092, 8.083, 7.766], [0.224, 2.9, 9.092], [10.248, 5.676, 12.181], [3.524, 4.917, 7.791], [3.116, 3.634, 6.847], [9.334, 10.002, 10.692], [4.098, 6.416, 5.299], [4.292, 3.366, 11.381], [0.769, 2.7, 5.87], [10.526, 8.981, 10.377], [2.774, 8.664, 6.269], [2.64, 6.227, 7.432], [7.712, 1.387, 9.626], [5.498, 5.743, 5.932], [0.539, 4.31, 9.877], [1.29, 6.825, 5.344], [4.812, 10.078, 5.863], [3.63, 7.541, 13.35], [4.599, 4.755, 10.541], [0.934, 7.352, 14.01], [3.023, 1.015, 10.432], [6.309, 0.128, 6.058], [5.06, 5.32, 7.438], [3.464, 8.892, 10.658], [4.857, 5.245, 13.909], [3.476, 4.741, 9.386], [6.863, 2.955, 7.501], [2.055, 2.389, 6.826], [5.216, 1.958, 9.368], [1.216, 9.666, 9.529], [10.346, 6.828, 7.685], [1.585, 2.335, 8.385], [8.13, 5.674, 8.779], [0.449, 3.536, 14.527], [8.879, 1.066, 10.681], [5.11, 1.096, 12.029], [6.619, 6.899, 5.876], [1.488, 2.579, 13.598], [10.199, 1.834, 10.166], [7.524, 6.327, 11.257], [3.594, 10.123, 8.298], [2.75, 7.057, 6.038], [8.353, 3.896, 10.979], [6.064, 4.61, 9.922], [8.948, 7.787, 12.969], [6.418, 1.572, 5.298], [9.166, 7.465, 5.444], [8.368, 1.261, 12.21], [3.431, 10.082, 6.692], [10.021, 4.987, 5.933], [7.791, 7.989, 6.158], [2.642, 0.963, 6.328], [6.151, 4.342, 5.324], [6.517, 0.387, 7.643], [4.888, 6.583, 13.038], [0.76, 8.247, 11.677], [2.841, 10.016, 9.746], [4.412, 1.78, 10.766], [9.66, 3.036, 7.854], [7.592, 5.056, 10.213], [9.029, 7.041, 8.605], [10.364, 6.546, 6.074], [6.956, 3.012, 5.868], [6.589, 1.735, 8.528], [8.534, 3.008, 5.471], [9.867, 3.431, 6.279], [1.4, 1.008, 13.847], [7.711, 6.725, 12.791], [7.341, 9.453, 5.605], [6.584, 6.868, 23.315], [8.977, 8.617, 21.308], [3.777, -0.133, 23.262], [10.889, 1.553, 19.082], [6.255, 1.618, 21.504], [10.394, -0.136, 21.793], [6.584, -0.132, 23.315], [3.727, 8.618, 21.305], [5.958, 9.753, 16.699], [6.528, 4.722, 16.98], [4.102, 9.502, 17.574], [7.01, 1.661, 19.292], [3.511, 3.169, 17.927], [7.728, 8.617, 22.892], [0.528, 5.923, 16.29], [3.291, 10.018, 19.264], [5.142, 6.867, 21.788], [7.648, 6.446, 18.949], [4.103, 7.27, 17.839], [2.821, 7.297, 16.256], [8.817, 1.357, 18.669], [6.255, 5.117, 21.503], [3.726, 1.618, 21.306], [1.335, -0.136, 23.318], [3.726, 5.12, 21.306], [0.951, 9.332, 16.303], [9.025, 3.368, 23.267], [9.183, 4.985, 19.26], [2.48, 5.114, 22.893], [6.584, 3.368, 23.317], [1.005, 8.616, 21.505], [9.116, 4.791, 17.337], [7.729, 5.116, 22.893], [2.48, 1.615, 22.893], [4.533, 2.774, 16.393], [7.729, 1.616, 22.893], [1.334, 3.365, 23.321], [3.775, 3.367, 23.261], [10.187, 6.792, 19.593], [4.121, 5.191, 17.938], [8.976, 1.618, 21.309], [8.58, 8.225, 19.238], [1.884, 3.828, 17.116], [3.776, 6.868, 23.264], [10.392, 6.865, 21.793], [5.143, 3.368, 21.789], [7.915, 5.582, 13.918], [10.486, 3.46, 19.66], [7.536, 3.649, 19.404], [5.938, 5.046, 18.966], [1.004, 5.115, 21.506], [2.512, 1.321, 18.749], [5.137, 6.841, 19.605], [8.615, 2.706, 15.717], [1.004, 1.616, 21.508], [6.574, 2.912, 16.083], [5.084, 3.21, 19.484], [2.408, 8.084, 18.753], [1.336, 6.865, 23.318], [2.481, 8.614, 22.892], [10.392, 3.365, 21.794], [2.184, 5.515, 11.752], [9.025, 6.868, 23.268], [9.026, -0.134, 23.266], [10.585, -0.313, 19.642], [10.491, 3.651, 16.453], [5.144, -0.131, 21.79], [0.972, 7.606, 17.28], [6.255, 8.618, 21.502], [5.151, 0.084, 19.71], [8.976, 5.119, 21.308], [6.427, 2.588, 14.129], [6.497, 1.299, 17.343], [6.516, -0.094, 13.309], [7.864, 6.52, 16.221], [2.9, 3.247, 13.901], [2.359, 5.532, 14.754], [0.842, 3.195, 12.179], [7.431, 9.535, 18.325], [9.419, 8.092, 17.405], [8.692, 3.344, 13.223], [4.89, 10.119, 14.986], [2.792, 7.359, 11.492], [10.822, 1.761, 17.125], [7.524, 9.752, 15.375], [4.731, 3.265, 13.408], [6.285, 7.495, 13.167], [5.838, 7.692, 16.792], [9.296, 0.042, 16.63], [2.556, 9.502, 14.658], [4.658, 6.129, 11.443]]}, "run_times": ["melt and quench of 2 cells with the learned potential PET-MAD, 64 runs (163 atoms): 2,056 to 5,463 s each on 4 vCPUs (AMD EPYC, Intel Xeon).", "r²SCAN relaxation, 126 runs (163 atoms): 130 to 1,142 s each on 16 vCPUs (AMD EPYC, Intel Xeon).", "HSE06 single point, 4 runs (163 atoms): 418 to 1,018 s each on 16 vCPUs (AMD EPYC, Intel Xeon)."]}